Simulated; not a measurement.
{"formula": "YAlO3", "space_group": "P6_3/mmc", "property": "relaxed structure and ground state", "method": {"name": "r²SCAN+D4", "program": "dft", "in_general": "The crystal is relaxed with density functional theory in a plane-wave PAW code, using r²SCAN+D4, with spin. That is r²SCAN, a meta-GGA functional, with the D4 correction for dispersion forces. DFT starts from a learned potential's guess (PET-MAD or PET-OMat) where that lies near the starting structure, and from the starting structure too where the guess goes far. A few collinear magnetic orders are tried wherever a moment survives, and the relaxation keeps the starting symmetry unless such an order lowers it. All this is at 0 K, for perfectly ordered crystals, without zero-point energy, spin–orbit coupling or a Hubbard U. D4 adds an attraction between pairs of atoms, whose strength goes by their elements, their numbers of neighbours and their estimated charges, and a term for triples. For many elements the pairs' strength can change abruptly with the number of neighbours, which put steps of up to 40 meV per atom in the energies of their measured crystals as we scaled the cells. Such steps turned up with Be, Na, Mg, K, Ca, Cr, Mn, Fe, Co, Ni, Rb, Sr, Tc, Ru, Pd, In, Sn, Cs, Ba, Eu, Re, Os, Tl and Pb, though seldom with some of them. Smaller ones, of up to about 7 meV per atom, also turned up with some of the other elements, most often Mo and W.", "caveats": ["This hexagonal YAlO₃ follows an early report. A later study finds that compound to hold carbonate."]}, "structure": {"cell": {"a": 3.447, "c": 11.349}, "sites": [["Y", "2a", 0, 0, 0], ["Al", "2c", "1/3", "2/3", 0.25], ["O", "2b", 0, 0, 0.25], ["O", "4f", "1/3", "2/3", 0.0916]], "relaxed_in": "r²SCAN+D4", "starting_structure": "a calculated one from the Materials Project", "before_relaxation": {"space_group": "P6_3/mmc", "cell": {"a": 3.489, "c": 11.484}, "sites": [["Y", "2a", 0, 0, 0], ["Al", "2c", "1/3", "2/3", 0.25], ["O", "2b", 0, 0, 0.25], ["O", "4f", "1/3", "2/3", 0.0917]]}}, "values": {"volume_Å3_per_atom": 11.68, "density_g_per_cm3": 4.66, "formation_energy_eV_per_atom": -3.573, "band_gap_eV": 4.41, "least_direct_gap_eV": 4.75, "magnetic_order": "none"}, "notes_on_the_results": {"notes": ["Relaxed YAlO₃: space group P6_3/mmc, 10 atoms in the primitive cell, 11.68 Å³ per atom, 4.66 g/cm³", "Neighbours: Y has 8 O (6 at 2.25 and 2 at 2.84 Å). Al has 5 O (2 at 1.80 and 3 at 1.99 Å) [AlO₅ trigonal bipyramid]. O1 has 3 Al at 1.99 Å and 2 Y at 2.84 Å. O2 has 1 Al at 1.80 Å and 3 Y at 2.25 Å. The shortest Y–Y distance is 3.45 Å, Al–Al 3.45 Å and Y–Al 3.47 Å.", "Formation energy: −3.573 eV per atom, from hcp Y (space group P6_3/mmc, ferromagnetic in r²SCAN+D4, unlike the real metal; the moments lower it by about 40 meV per atom), fcc Al (space group Fm-3m) and O₂ molecules.", "Magnetism: no moments survive from a start with parallel spins.", "Band gap (r²SCAN+D4): 4.41 eV, indirect, from K to Γ. The least direct gap is 4.75 eV, at Γ."]}, "run_times": {"this_calculation": ["The learned potential PET-MAD, first guess at the structure, which DFT may not use (10 atoms): 9 s on 4 vCPUs (Intel Xeon).", "r²SCAN+D4 single point, 2 runs (10 atoms): 4 s (98 k-points, spin-polarised) and 10 s (484 k-points) on 4 vCPUs.", "r²SCAN+D4 relaxation (10 atoms, 98 k-points, 5 steps): 6 s on 4 vCPUs (AMD EPYC).", "r²SCAN+D4 single point with band energies, 2 runs (10 atoms, 98 k-points): 7 s (bands at 58 k-points) and 7 s (bands at 6 k-points) on 4 vCPUs.", "Together these used 2.9 vCPU-minutes."]}}